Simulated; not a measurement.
{"formula": "Sc3SbO7", "space_group": "C222_1", "property": "infrared spectrum", "method": {"name": "r²SCAN, from the harmonic vibrations at Γ and the Born charges", "program": "dft", "known_error": "In our tests of r²SCAN on 200 measured infrared and Raman lines of 41 crystals, half of the frequencies were within 1.6% and nine in ten within 7%, soft ones worst, but no intensity was compared with a measurement."}, "notes": ["By symmetry, the optical modes are 14A, seen in Raman spectra alone; and 18B1 + 15B2 + 16B3, seen in both Raman and infrared spectra.", "Only a few kinds of bond are examined in naming a mode's motion, so it may also stretch others.", "The lines are at their harmonic, transverse frequencies, and a negative one is imaginary. Stability away from Γ wasn't calculated. Intensities are areas, averaged over directions and for a mole of the formula as it's written. A relative one has the largest as 100, and is null where symmetry forbids the line. Brackets give the direction of the field that is absorbed. Only the main shares of the kinetic energy are given.", "The values leave out spin–orbit coupling.", "The remaining notes are on the crystal's structure and ground state.", "The gap in r²SCAN is typically 20 to 30% too narrow, by our tests."], "caution": "Some of these results are doubtful; see the notes after them.", "values": {"infrared_active_lines": 49, "strongest_line_cm-1": null, "as_calculated_for_the_unstable_structure": {"strongest_line_cm-1": 281, "its_intensity_km_per_mol": 999, "total_intensity_km_per_mol": 10945, "highest_polar_longitudinal_frequency_cm-1": 880, "lines": [{"frequency_cm-1": -89, "symmetry": "B1 (∥ c)", "relative_intensity": 29, "raman_active": true, "kinetic_energy": "Sc 80%, O 17%", "motion": "stretches Sc–O"}, {"frequency_cm-1": 111, "symmetry": "B2 (∥ b)", "relative_intensity": 37, "raman_active": true, "kinetic_energy": "Sc 54%, O 37%"}, {"frequency_cm-1": 114, "symmetry": "B1 (∥ c)", "relative_intensity": 0, "raman_active": true, "kinetic_energy": "O 80%"}, {"frequency_cm-1": 128, "symmetry": "A", "relative_intensity": null, "raman_active": true, "kinetic_energy": "Sc 84%"}, {"frequency_cm-1": 132, "symmetry": "B3 (∥ a)", "relative_intensity": 31, "raman_active": true, "kinetic_energy": "Sc 83%"}, {"frequency_cm-1": 148, "symmetry": "A", "relative_intensity": null, "raman_active": true, "kinetic_energy": "Sb 43%, O 32%, Sc 25%"}, {"frequency_cm-1": 159, "symmetry": "B1 (∥ c)", "relative_intensity": 9, "raman_active": true, "kinetic_energy": "Sc 70%, O 18%"}, {"frequency_cm-1": 163, "symmetry": "B2 (∥ b)", "relative_intensity": 0, "raman_active": true, "kinetic_energy": "O 61%, Sc 25%"}, {"frequency_cm-1": 173, "symmetry": "B1 (∥ c)", "relative_intensity": 8, "raman_active": true, "kinetic_energy": "Sc 37%, Sb 34%, O 29%"}, {"frequency_cm-1": 188, "symmetry": "B3 (∥ a)", "relative_intensity": 0, "raman_active": true, "kinetic_energy": "Sc 69%, Sb 22%"}, {"frequency_cm-1": 191, "symmetry": "B1 (∥ c)", "relative_intensity": 9, "raman_active": true, "kinetic_energy": "Sc 68%, O 20%"}, {"frequency_cm-1": 194, "symmetry": "B1 (∥ c)", "relative_intensity": 2, "raman_active": true, "kinetic_energy": "Sb 41%, Sc 38%, O 21%"}, {"frequency_cm-1": 199, "symmetry": "A", "relative_intensity": null, "raman_active": true, "kinetic_energy": "Sc 67%, Sb 19%"}, {"frequency_cm-1": 225, "symmetry": "B2 (∥ b)", "relative_intensity": 33, "raman_active": true, "kinetic_energy": "O 57%, Sc 29%", "motion": "stretches Sc–O"}, {"frequency_cm-1": 225, "symmetry": "A", "relative_intensity": null, "raman_active": true, "kinetic_energy": "Sc 54%, O 46%"}, {"frequency_cm-1": 231, "symmetry": "B1 (∥ c)", "relative_intensity": 0, "raman_active": true, "kinetic_energy": "O 78%, Sc 18%"}, {"frequency_cm-1": 235, "symmetry": "B3 (∥ a)", "relative_intensity": 7, "raman_active": true, "kinetic_energy": "O 73%, Sc 27%", "motion": "stretches Sc–O"}, {"frequency_cm-1": 247, "symmetry": "B1 (∥ c)", "relative_intensity": 0, "raman_active": true, "kinetic_energy": "Sc 71%, O 26%"}, {"frequency_cm-1": 255, "symmetry": "B2 (∥ b)", "relative_intensity": 31, "raman_active": true, "kinetic_energy": "O 50%, Sc 49%", "motion": "stretches Sc–O"}, {"frequency_cm-1": 257, "symmetry": "B3 (∥ a)", "relative_intensity": 75, "raman_active": true, "kinetic_energy": "O 61%, Sc 39%"}, {"frequency_cm-1": 266, "symmetry": "B2 (∥ b)", "relative_intensity": 28, "raman_active": true, "kinetic_energy": "O 46%, Sc 35%, Sb 19%", "motion": "stretches Sc–O"}, {"frequency_cm-1": 269, "symmetry": "B1 (∥ c)", "relative_intensity": 78, "raman_active": true, "kinetic_energy": "O 63%, Sc 30%"}, {"frequency_cm-1": 271, "symmetry": "B2 (∥ b)", "relative_intensity": 1, "raman_active": true, "kinetic_energy": "Sc 42%, O 31%, Sb 27%"}, {"frequency_cm-1": 281, "symmetry": "B1 (∥ c)", "relative_intensity": 100, "raman_active": true, "kinetic_energy": "O 71%, Sc 29%", "motion": "stretches Sc–O"}, {"frequency_cm-1": 295, "symmetry": "B2 (∥ b)", "relative_intensity": 74, "raman_active": true, "kinetic_energy": "Sc 38%, O 36%, Sb 26%", "motion": "stretches Sc–O"}, {"frequency_cm-1": 299, "symmetry": "B3 (∥ a)", "relative_intensity": 16, "raman_active": true, "kinetic_energy": "O 71%, Sc 27%", "motion": "stretches Sc–O"}, {"frequency_cm-1": 308, "symmetry": "A", "relative_intensity": null, "raman_active": true, "kinetic_energy": "Sc 52%, O 48%", "motion": "stretches Sc–O"}, {"frequency_cm-1": 316, "symmetry": "A", "relative_intensity": null, "raman_active": true, "kinetic_energy": "O 86%", "motion": "stretches Sc–O"}, {"frequency_cm-1": 319, "symmetry": "B3 (∥ a)", "relative_intensity": 11, "raman_active": true, "kinetic_energy": "O 61%, Sc 38%"}, {"frequency_cm-1": 332, "symmetry": "A", "relative_intensity": null, "raman_active": true, "kinetic_energy": "Sc 61%, O 39%", "motion": "stretches Sc–O"}, {"frequency_cm-1": 337, "symmetry": "B3 (∥ a)", "relative_intensity": 0, "raman_active": true, "kinetic_energy": "O 76%, Sc 19%", "motion": "stretches Sc–O"}, {"frequency_cm-1": 347, "symmetry": "B3 (∥ a)", "relative_intensity": 68, "raman_active": true, "kinetic_energy": "O 79%", "motion": "stretches Sc–O"}, {"frequency_cm-1": 353, "symmetry": "A", "relative_intensity": null, "raman_active": true, "kinetic_energy": "O 81%, Sc 18%"}, {"frequency_cm-1": 355, "symmetry": "B1 (∥ c)", "relative_intensity": 20, "raman_active": true, "kinetic_energy": "O 75%, Sb 23%"}, {"frequency_cm-1": 368, "symmetry": "B1 (∥ c)", "relative_intensity": 8, "raman_active": true, "kinetic_energy": "O 96%", "motion": "stretches Sc–O"}, {"frequency_cm-1": 369, "symmetry": "B3 (∥ a)", "relative_intensity": 41, "raman_active": true, "kinetic_energy": "O 93%", "motion": "stretches Sc–O"}, {"frequency_cm-1": 373, "symmetry": "B2 (∥ b)", "relative_intensity": 51, "raman_active": true, "kinetic_energy": "Sc 63%, O 23%", "motion": "stretches Sc–O"}, {"frequency_cm-1": 380, "symmetry": "A", "relative_intensity": null, "raman_active": true, "kinetic_energy": "O 66%, Sc 17%, Sb 16%"}, {"frequency_cm-1": 382, "symmetry": "B2 (∥ b)", "relative_intensity": 2, "raman_active": true, "kinetic_energy": "Sc 58%, O 42%"}, {"frequency_cm-1": 394, "symmetry": "B1 (∥ c)", "relative_intensity": 43, "raman_active": true, "kinetic_energy": "O 93%", "motion": "stretches Sc–O"}, {"frequency_cm-1": 396, "symmetry": "B3 (∥ a)", "relative_intensity": 12, "raman_active": true, "kinetic_energy": "O 89%"}, {"frequency_cm-1": 403, "symmetry": "B2 (∥ b)", "relative_intensity": 0, "raman_active": true, "kinetic_energy": "O 70%, Sc 30%"}, {"frequency_cm-1": 419, "symmetry": "A", "relative_intensity": null, "raman_active": true, "kinetic_energy": "O 85%"}, {"frequency_cm-1": 470, "symmetry": "B2 (∥ b)", "relative_intensity": 34, "raman_active": true, "kinetic_energy": "O 71%, Sc 16%"}, {"frequency_cm-1": 483, "symmetry": "B3 (∥ a)", "relative_intensity": 0, "raman_active": true, "kinetic_energy": "O 73%, Sc 20%"}, {"frequency_cm-1": 486, "symmetry": "A", "relative_intensity": null, "raman_active": true, "kinetic_energy": "O 98%", "motion": "stretches Sc–O"}, {"frequency_cm-1": 490, "symmetry": "B1 (∥ c)", "relative_intensity": 0, "raman_active": true, "kinetic_energy": "O 99%", "motion": "stretches Sc–O"}, {"frequency_cm-1": 495, "symmetry": "B2 (∥ b)", "relative_intensity": 7, "raman_active": true, "kinetic_energy": "O 86%"}, {"frequency_cm-1": 517, "symmetry": "B3 (∥ a)", "relative_intensity": 16, "raman_active": true, "kinetic_energy": "O 80%"}, {"frequency_cm-1": 520, "symmetry": "B1 (∥ c)", "relative_intensity": 0, "raman_active": true, "kinetic_energy": "O 98%", "motion": "stretches Sc–O"}, {"frequency_cm-1": 545, "symmetry": "B2 (∥ b)", "relative_intensity": 16, "raman_active": true, "kinetic_energy": "O 68%, Sb 22%"}, {"frequency_cm-1": 554, "symmetry": "B3 (∥ a)", "relative_intensity": 47, "raman_active": true, "kinetic_energy": "O 95%", "motion": "stretches Sc–O"}, {"frequency_cm-1": 555, "symmetry": "A", "relative_intensity": null, "raman_active": true, "kinetic_energy": "O 99%", "motion": "stretches Sc–O"}, {"frequency_cm-1": 647, "symmetry": "B1 (∥ c)", "relative_intensity": 41, "raman_active": true, "kinetic_energy": "O 91%", "motion": "stretches Sb–O"}, {"frequency_cm-1": 665, "symmetry": "B2 (∥ b)", "relative_intensity": 7, "raman_active": true, "kinetic_energy": "O 98%", "motion": "stretches Sb–O and Sc–O"}, {"frequency_cm-1": 704, "symmetry": "B3 (∥ a)", "relative_intensity": 0, "raman_active": true, "kinetic_energy": "O 100%", "motion": "stretches Sb–O"}, {"frequency_cm-1": 706, "symmetry": "A", "relative_intensity": null, "raman_active": true, "kinetic_energy": "O 93%", "motion": "stretches Sb–O"}, {"frequency_cm-1": 720, "symmetry": "B2 (∥ b)", "relative_intensity": 51, "raman_active": true, "kinetic_energy": "O 94%", "motion": "stretches Sb–O and Sc–O"}, {"frequency_cm-1": 742, "symmetry": "B3 (∥ a)", "relative_intensity": 28, "raman_active": true, "kinetic_energy": "O 95%", "motion": "stretches Sb–O and Sc–O"}, {"frequency_cm-1": 746, "symmetry": "B1 (∥ c)", "relative_intensity": 4, "raman_active": true, "kinetic_energy": "O 99%", "motion": "stretches Sb–O and Sc–O"}, {"frequency_cm-1": 788, "symmetry": "A", "relative_intensity": null, "raman_active": true, "kinetic_energy": "O 100%", "motion": "stretches Sb–O and Sc–O"}, {"frequency_cm-1": 842, "symmetry": "B1 (∥ c)", "relative_intensity": 19, "raman_active": true, "kinetic_energy": "O 94%", "motion": "stretches Sb–O"}, {"frequency_cm-1": 880, "symmetry": "B3 (∥ a)", "relative_intensity": 0, "raman_active": true, "kinetic_energy": "O 98%", "motion": "stretches Sb–O"}]}}, "structure": {"cell": {"a": 7.142, "b": 9.998, "c": 7.087}, "sites": [["Sc", "4a", 0.0268, 0, 0], ["Sc", "8c", 0.2326, 0.2635, 0.7546], ["Sb", "4a", 0.5009, 0, 0], ["O", "4b", 0, 0.1282, 0.25], ["O", "4b", 0, 0.5812, 0.25], ["O", "4b", 0, 0.857, 0.25], ["O", "8c", 0.1942, 0.3681, 0.0399], ["O", "8c", 0.2096, 0.3755, 0.4679]], "relaxed_in": "r²SCAN", "starting_structure": "a calculated one from the Alexandria database"}, "ground_state": {"method": "r²SCAN", "program": "dft", "energy_above_hull_meV_per_atom": 58, "magnetic_order": "none"}, "notes_on_the_results": {"notes": ["No line or strength counts as a value, since the structure is unstable.", "The Born charges, as means over directions and each element's atoms, are 3.89 for Sc, 4.89 for Sb and −2.37 for O. A line's dipole needn't follow from the mean Born charges, since their principal values run from −2.93 to −1.73 for O.", "An imaginary frequency means that in r²SCAN the crystal would distort along that vibration. Moving the atoms along the vibration at 89i cm⁻¹ would lower the space group to P2_1."]}, "run_times": {"this_property": ["r²SCAN DFPT Γ-point phonons, permittivity and Born charges with their ground state (22 atoms, 48 k-points, further k-points of its own for the field's response): 3.4 min on 16 vCPUs (Intel Xeon)."]}}